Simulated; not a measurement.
{"material": "amorphous SiO₂/largely crystalline HfO₂ with an oxide layer of 50% Ga and 50% V", "family": "dipole layers between amorphous silica and largely crystalline hafnia", "design": {"dopant": "V", "codopant": "Ga", "share": 50}, "added_cations_1e14_per_cm2": {"Ga": 3.63, "V": 3.63}, "method": "Learned potentials made this structure. NEP89 quenched the two films, and PET-MAD relaxed them, and then, with every mass set to 25 u, melted the middle of the stack at 5000 K, held it at 3200 K for 4.5 ps, cooled it to 1400 K in 9 ps and then to 100 K, and relaxed it. r²SCAN at 500 eV (PAW, Γ point, dipole correction) then relaxed it for up to 12 steps, towards 0.12 eV/Å. Atoms tagged 0 stayed where the potentials put them, and those tagged 2 moved as one body. The undoped stacks' and crystalline oxides' values were calculated beforehand in the DFT code, with the same PAW files. A threshold shift is the vacuum step of a blank, which is the same stack with a layer of HfO₂, less this stack's.", "check_against_measurements": "This method missed its check: for six elements, differences between mean shifts were 0.32 V off, where 0.25 was allowed and predicting no change gives 0.44. That supports a large change's direction, and not its size. The other quantities are unchecked. No measured shift was compared for Ga. No measured shift was compared for V.", "limits": "There is no silicon channel, gate metal or fixed charge, and the layer was put at the interface by hand. The potentials have no explicit long-range electrostatics. PET-MAD's energies favour large dipoles more than r²SCAN's do, so it probably exaggerates differences between layers. The slab's free faces can set its gap. The melt's height is fixed by an assumed volume for each oxide, which the added thickness mostly repeats.", "note": "This is one small glass. Its step scatters from glass to glass by 0.6 to 1.2 V, depending on the layer, so only the mean of many is a prediction. A state's shares are as the DFT code divides it among the atoms, and another division would give other shares.", "zero_of_the_shifts": "The blank only adds HfO₂ to HfO₂, which should shift nothing, yet its vacuum step lies 0.26 ± 0.05 V from that of the stack with no layer, for an unknown cause. So the zero of these shifts is unsure by about that much, and those from the blank were mostly more negative than the measured ones. This layer's mean shift is negative from the blank and positive from the stack with no layer, so the calculation doesn't show which way it moves a threshold.", "threshold_shift_of_all_cells_V": {"mean": -0.063, "standard_error": 0.073, "cells": 124, "mean_from_the_stack_with_no_layer": 0.216}, "r2SCAN": {"vacuum_step_hafnia_less_silica_eV": -1.497, "slab_gap_eV": 2.239, "highest_filled_state_shares": {"O": 0.96, "Si": 0.0, "Hf": 0.03, "V": 0.0, "Ga": 0.01}, "lowest_empty_state_shares": {"O": 0.26, "Si": 0.0, "Hf": 0.03, "V": 0.72, "Ga": 0.0}, "threshold_shift_V": -0.332, "largest_force_left_eV_per_angstrom": 0.082, "dopants": {"Ga": {"effective_coordination_number": 4.16, "oxygen_bond_angstrom": 1.889, "share_of_its_oxygens_on_Si": 0.14, "share_of_its_oxygens_on_Hf": 0.64}, "V": {"effective_coordination_number": 3.41, "oxygen_bond_angstrom": 1.694, "share_of_its_oxygens_on_Si": 0.25, "share_of_its_oxygens_on_Hf": 0.38}}, "Si_O_Si_bridges": 45, "oxygens_on_one_Si": 6, "O_O_bonds": 0}, "structure_from_the_learned_potentials": {"cell_angstrom": [10.5, 10.5, 29.0], "elements": "O O Si O O Si O O O O Si Si O Si O O Si Si Si O Si O O O Si Si O O O O Si Si O O O O Si O O O O O Si O Si Si O Si O O O O Si O O O O O O O O Si O Si Si Si O O Si O O O O O Hf O O O O O O Hf Hf Hf Hf O Hf Hf O O O O O O O Hf O Hf O O O O O O Hf O Hf Hf O O Hf O Hf O O O O O Hf Hf Hf O O Hf O O O Hf O O O Hf Hf O O Hf O O O O Hf Hf O O O O O O O V Ga V Ga O Ga O O O O O Ga O O O O V V O", "tags": "100111001101111001110010100101000110100000010100001100010110011111110101211221212111122111112222212112211222112221221111111122221112212212112222111111111111111111111111", "positions_angstrom": [[9.985, 4.731, 11.415], [4.109, 6.675, 7.293], [1.584, 4.051, 7.816], [7.394, 7.678, 11.662], [8.912, 3.275, 9.568], [10.108, 5.834, 12.609], [2.352, 7.379, 5.54], [8.678, 5.124, 7.433], [3.198, 2.172, 9.973], [8.962, 9.652, 12.077], [1.629, 8.667, 6.26], [9.776, 3.178, 10.972], [0.233, 10.151, 16.355], [1.66, 8.897, 9.421], [4.062, 8.842, 11.976], [1.655, 8.47, 7.887], [7.398, 9.168, 8.349], [3.607, 7.449, 11.291], [7.543, 9.243, 11.411], [2.562, 3.914, 12.013], [3.836, 0.393, 6.118], [2.869, 3.189, 7.348], [8.318, 5.731, 16.099], [0.127, 3.354, 7.652], [2.402, 5.183, 13.089], [7.943, 5.652, 6.069], [7.91, 9.407, 5.249], [0.253, 8.945, 10.219], [6.96, 10.434, 7.429], [2.631, 7.806, 10.076], [5.672, 6.67, 7.713], [6.789, 10.482, 5.808], [5.194, 10.15, 5.568], [2.202, 10.402, 9.503], [2.782, 6.547, 12.32], [5.534, 3.272, 6.474], [7.251, 6.282, 12.453], [0.074, 8.82, 5.772], [6.182, 8.06, 8.409], [6.534, 6.389, 6.382], [7.602, 4.289, 5.197], [2.514, 9.981, 5.866], [3.943, 3.288, 6.119], [4.77, 0.065, 10.087], [9.007, 8.393, 5.975], [4.802, 10.254, 11.695], [3.984, 0.674, 7.724], [2.973, 6.073, 6.287], [8.116, 2.613, 7.1], [3.692, 1.853, 5.364], [0.723, 2.49, 10.72], [1.882, 4.37, 9.399], [9.042, 3.619, 7.948], [3.614, 4.779, 5.465], [7.008, 1.477, 5.164], [4.834, 6.581, 10.712], [8.846, 6.849, 5.422], [7.815, 3.595, 14.598], [9.274, 2.199, 12.247], [8.65, 8.45, 7.574], [5.913, 5.393, 8.681], [3.544, 0.747, 9.277], [8.327, 10.332, 17.69], [10.435, 8.928, 11.814], [2.142, 3.26, 10.555], [5.668, 5.246, 10.302], [8.621, 5.933, 13.237], [4.935, 3.874, 10.696], [7.038, 2.917, 5.934], [7.708, 9.605, 9.846], [1.665, 5.462, 7.038], [4.213, 1.078, 12.412], [0.458, 6.013, 23.83], [6.692, 2.063, 16.772], [2.618, 4.256, 19.7], [8.098, 7.754, 21.821], [5.378, 0.759, 22.016], [1.05, 4.272, 18.302], [8.142, 2.502, 23.775], [3.948, 7.734, 18.182], [0.452, 2.513, 23.835], [5.215, 9.406, 18.268], [2.543, 7.827, 19.638], [10.49, 5.964, 18.655], [5.184, 5.978, 18.425], [0.451, 9.516, 23.836], [6.85, 4.254, 23.402], [7.762, 7.802, 19.738], [10.186, 0.832, 18.894], [3.946, 9.487, 20.176], [6.478, 7.662, 18.076], [6.649, 5.997, 19.916], [8.098, 4.252, 21.817], [8.142, 9.499, 23.781], [5.377, 4.259, 22.012], [1.6, 7.764, 23.407], [0.127, 0.761, 22.019], [2.773, 0.785, 19.716], [2.848, 7.77, 21.82], [4.11, 2.578, 20.143], [8.951, 7.552, 18.0], [8.098, 0.751, 21.823], [5.377, 7.762, 22.014], [9.234, 2.673, 20.167], [5.272, 2.577, 18.315], [0.125, 7.764, 22.02], [4.262, 2.51, 22.302], [6.848, 7.754, 23.406], [0.639, 1.696, 14.522], [4.146, 7.769, 14.787], [1.598, 0.764, 23.41], [8.147, 5.998, 23.776], [9.513, 2.508, 22.304], [5.862, 9.922, 16.527], [5.701, 2.507, 23.83], [2.893, 9.515, 23.78], [9.246, 9.309, 20.108], [1.764, 1.754, 17.12], [7.782, 4.243, 19.747], [10.31, 9.397, 18.166], [7.997, 3.662, 16.507], [1.604, 2.44, 19.899], [3.996, 4.243, 18.152], [8.24, 0.701, 19.595], [2.849, 4.262, 21.816], [2.898, 6.014, 23.771], [2.896, 2.517, 23.778], [9.515, 6.008, 22.304], [0.74, 9.96, 12.754], [9.202, 6.068, 20.212], [3.983, 5.994, 20.117], [9.511, 9.511, 22.307], [6.847, 0.754, 23.407], [6.7, 9.629, 19.691], [5.705, 6.008, 23.826], [4.265, 6.011, 22.298], [6.516, 4.317, 18.004], [0.127, 4.259, 22.018], [1.485, 6.04, 20.034], [1.58, 9.686, 19.332], [1.603, 4.261, 23.405], [4.261, 9.511, 22.305], [5.7, 9.507, 23.833], [2.848, 0.768, 21.823], [0.832, 5.294, 13.535], [9.038, 4.462, 18.23], [8.33, 0.765, 14.467], [6.355, 10.042, 12.115], [9.657, 2.442, 16.826], [5.019, 2.709, 12.127], [7.767, 2.265, 13.444], [7.594, 7.155, 16.578], [0.092, 2.666, 18.741], [3.369, 5.199, 14.398], [10.051, 0.711, 13.374], [5.684, 6.183, 16.27], [5.006, 3.458, 13.514], [7.015, 5.238, 11.228], [6.002, 6.315, 13.479], [1.003, 7.638, 18.141], [7.388, 0.338, 16.154], [4.249, 0.789, 18.27], [10.469, 7.358, 12.19], [6.828, 2.292, 19.563], [6.634, 2.19, 12.028], [0.473, 1.367, 16.187], [4.759, 6.327, 14.747], [7.887, 8.261, 15.476]]}, "structure_after_r2SCAN": {"cell_angstrom": [10.5, 10.5, 29.0], "elements": "O O Si O O Si O O O O Si Si O Si O O Si Si Si O Si O O O Si Si O O O O Si Si O O O O Si O O O O O Si O Si Si O Si O O O O Si O O O O O O O O Si O Si Si Si O O Si O O O O O Hf O O O O O O Hf Hf Hf Hf O Hf Hf O O O O O O O Hf O Hf O O O O O O Hf O Hf Hf O O Hf O Hf O O O O O Hf Hf Hf O O Hf O O O Hf O O O Hf Hf O O Hf O O O O Hf Hf O O O O O O O V Ga V Ga O Ga O O O O O Ga O O O O V V O", "tags": "100111001101111001110010100101000110100000010100001100010110011111110101211221212111122111112222212112211222112221221111111122221112212212112222111111111111111111111111", "positions_angstrom": [[10.045, 4.697, 11.373], [4.109, 6.675, 7.293], [1.584, 4.051, 7.816], [7.38, 7.682, 11.528], [8.909, 3.275, 9.546], [10.145, 5.832, 12.533], [2.352, 7.379, 5.54], [8.678, 5.124, 7.433], [3.268, 2.168, 9.985], [8.983, 9.595, 12.058], [1.629, 8.667, 6.26], [9.831, 3.161, 10.889], [0.426, 10.246, 16.031], [1.641, 8.934, 9.402], [4.088, 8.829, 12.017], [1.655, 8.47, 7.887], [7.398, 9.168, 8.349], [3.613, 7.468, 11.281], [7.56, 9.252, 11.374], [2.547, 3.874, 12.019], [3.836, 0.393, 6.118], [2.869, 3.189, 7.348], [8.46, 5.784, 15.792], [0.127, 3.354, 7.652], [2.406, 5.163, 13.064], [7.943, 5.652, 6.069], [7.91, 9.407, 5.249], [0.201, 8.96, 10.13], [6.96, 10.434, 7.429], [2.602, 7.876, 10.117], [5.672, 6.67, 7.713], [6.789, 10.482, 5.808], [5.194, 10.15, 5.568], [2.175, 10.443, 9.484], [2.817, 6.507, 12.282], [5.534, 3.272, 6.474], [7.279, 6.292, 12.327], [0.074, 8.82, 5.772], [6.182, 8.06, 8.409], [6.534, 6.389, 6.382], [7.602, 4.289, 5.197], [2.514, 9.981, 5.866], [3.943, 3.288, 6.119], [4.752, 0.013, 10.094], [9.007, 8.393, 5.975], [4.82, 10.236, 11.704], [3.984, 0.674, 7.724], [2.973, 6.073, 6.287], [8.116, 2.613, 7.1], [3.692, 1.853, 5.364], [0.77, 2.469, 10.629], [1.921, 4.376, 9.393], [9.042, 3.619, 7.948], [3.614, 4.779, 5.465], [7.008, 1.477, 5.164], [4.832, 6.629, 10.652], [8.846, 6.849, 5.422], [7.964, 3.644, 14.313], [9.311, 2.135, 12.086], [8.65, 8.45, 7.574], [5.913, 5.393, 8.681], [3.554, 0.733, 9.276], [8.539, 10.376, 17.399], [10.45, 8.898, 11.732], [2.186, 3.251, 10.532], [5.644, 5.27, 10.285], [8.651, 5.994, 13.114], [4.866, 3.952, 10.758], [7.038, 2.917, 5.934], [7.719, 9.663, 9.825], [1.665, 5.462, 7.038], [4.242, 1.063, 12.424], [0.703, 6.09, 23.504], [6.91, 2.107, 16.491], [2.851, 4.326, 19.381], [8.343, 7.832, 21.496], [5.623, 0.836, 21.691], [1.276, 4.324, 17.996], [8.388, 2.58, 23.45], [4.178, 7.793, 17.886], [0.698, 2.591, 23.51], [5.438, 9.463, 17.96], [2.769, 7.908, 19.317], [10.731, 6.037, 18.319], [5.421, 6.036, 18.148], [0.696, 9.593, 23.511], [7.096, 4.331, 23.077], [8.008, 7.876, 19.423], [10.406, 0.907, 18.568], [4.178, 9.559, 19.854], [6.71, 7.726, 17.766], [6.901, 6.078, 19.615], [8.344, 4.329, 21.492], [8.388, 9.577, 23.456], [5.623, 4.336, 21.687], [1.845, 7.842, 23.082], [0.373, 0.838, 21.694], [3.022, 0.852, 19.392], [3.093, 7.848, 21.495], [4.36, 2.651, 19.822], [9.184, 7.614, 17.661], [8.343, 0.828, 21.498], [5.623, 7.839, 21.689], [9.49, 2.769, 19.841], [5.5, 2.648, 18.005], [0.371, 7.841, 21.695], [4.508, 2.587, 21.977], [7.094, 7.832, 23.08], [0.828, 1.773, 14.219], [4.164, 7.754, 14.668], [1.843, 0.841, 23.085], [8.393, 6.076, 23.451], [9.759, 2.586, 21.979], [6.046, 9.947, 16.203], [5.947, 2.584, 23.504], [3.139, 9.593, 23.455], [9.491, 9.377, 19.78], [2.007, 1.819, 16.823], [8.033, 4.321, 19.43], [10.541, 9.473, 17.844], [8.205, 3.714, 16.213], [1.854, 2.499, 19.59], [4.219, 4.313, 17.843], [8.468, 0.777, 19.285], [3.094, 4.339, 21.491], [3.144, 6.091, 23.446], [3.141, 2.594, 23.453], [9.761, 6.085, 21.978], [0.804, 9.932, 12.624], [9.461, 6.152, 19.885], [4.216, 6.058, 19.815], [9.757, 9.588, 21.982], [7.092, 0.831, 23.082], [6.932, 9.698, 19.377], [5.95, 6.085, 23.501], [4.511, 6.088, 21.973], [6.739, 4.375, 17.725], [0.373, 4.336, 21.693], [1.726, 6.109, 19.693], [1.815, 9.773, 19.006], [1.848, 4.339, 23.08], [4.506, 9.588, 21.98], [5.946, 9.584, 23.508], [3.094, 0.845, 21.498], [0.839, 5.31, 13.515], [9.257, 4.57, 17.895], [8.474, 0.804, 14.259], [6.382, 10.041, 12.11], [9.894, 2.533, 16.518], [5.004, 2.706, 12.116], [7.81, 2.259, 13.237], [7.811, 7.231, 16.289], [0.348, 2.718, 18.428], [3.397, 5.162, 14.355], [10.154, 0.725, 13.21], [5.826, 6.201, 16.028], [5.068, 3.397, 13.534], [7.038, 5.229, 11.131], [6.002, 6.298, 13.316], [1.233, 7.725, 17.824], [7.569, 0.365, 15.891], [4.501, 0.854, 17.957], [10.546, 7.328, 12.072], [7.078, 2.359, 19.245], [6.614, 2.201, 11.878], [0.708, 1.45, 15.887], [4.792, 6.318, 14.6], [8.098, 8.321, 15.168]]}, "run_times": ["melt and quench of 2 cells with the learned potential PET-MAD, 64 runs (168 atoms): 2,579 to 6,578 s each on 4 vCPUs (AMD EPYC, Intel Xeon).", "r²SCAN relaxation, 128 runs (168 atoms): 126 to 1,663 s each on 16 vCPUs (AMD EPYC, Intel Xeon).", "HSE06 single point, 4 runs (168 atoms): 616 to 1,709 s each on 16 vCPUs (AMD EPYC, Intel Xeon)."]}